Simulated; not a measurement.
{"formula": "ScFe5Al7", "space_group": "Imm2", "property": "electric field gradients and quadrupole couplings", "method": {"name": "r²SCAN", "program": "dft", "known_error": "In our tests on 74 crystals, none a known magnet or with a U, 83 quadrupole couplings lay typically 10% from the measured ones, but small ones can be far off, and in four salts with nearly degenerate d orbitals Fe's Mössbauer splittings were mostly 1.6 to 3 times too large."}, "notes": ["The gradients are for atoms at rest. Vzz is the tensor's principal value of largest size. A coupling is the size of eQVzz/h, for the isotope's tabulated quadrupole moment Q (Stone, IAEA, INDC(NDS)-0833, 2021). A site's number counts its element's sites in the structure's order.", "The gradients are those of the magnetic state, whose order, uneven filling of the orbitals or slight distortion can give a site a gradient or an asymmetry that the structure's symmetry forbids. Where it makes a site's atoms differ, the largest is given. An NQR line leaves out the hyperfine field of that order, which would split it.", "The remaining notes are on the crystal's structure and ground state.", "r²SCAN can give a metal moments that are too large, or that the real one lacks, and can choose the wrong order."], "caution": "Some of these results are doubtful; see the notes after them.", "values": {"sites": {"Sc": {"Vzz_1e21_V_per_m2": 0.86, "asymmetry": 0.36, "isotope": "45Sc", "quadrupole_coupling_size_MHz": 4.57, "highest_NQR_line_MHz": 0.966}, "Fe1": {"Vzz_1e21_V_per_m2": -7.2, "asymmetry": 0.35}, "Fe2": {"Vzz_1e21_V_per_m2": -3.91, "asymmetry": 0.25}, "Al1": {"Vzz_1e21_V_per_m2": -2.48, "asymmetry": 0.16, "Vzz_axis": "along b", "isotope": "27Al", "quadrupole_coupling_size_MHz": 8.79, "highest_NQR_line_MHz": 2.62}, "Al2": {"Vzz_1e21_V_per_m2": 1.84, "asymmetry": 0.91, "Vzz_axis": "along c (along its bonds to Al and Sc)", "isotope": "27Al", "quadrupole_coupling_size_MHz": 6.51, "highest_NQR_line_MHz": 1.75}, "Al3": {"Vzz_1e21_V_per_m2": -3.06, "asymmetry": 1.0, "isotope": "27Al", "quadrupole_coupling_size_MHz": 10.9, "highest_NQR_line_MHz": 2.87}, "Al4": {"Vzz_1e21_V_per_m2": -3.22, "asymmetry": 0.86, "Vzz_axis": "along c", "isotope": "27Al", "quadrupole_coupling_size_MHz": 11.4, "highest_NQR_line_MHz": 3.09}, "Al5": {"Vzz_1e21_V_per_m2": -2.84, "asymmetry": 0.45, "Vzz_axis": "at 39° to its shortest bond (to Fe)", "isotope": "27Al", "quadrupole_coupling_size_MHz": 10.1, "highest_NQR_line_MHz": 2.91}}}, "structure": {"cell": {"a": 4.955, "b": 8.586, "c": 8.594}, "sites": [["Sc", "2a", 0, 0, 0], ["Fe", "2b", 0, 0.5, 0.2696], ["Fe", "8e", 0.2494, 0.2504, 0.7548], ["Al", "2a", 0, 0, 0.3421], ["Al", "2a", 0, 0, 0.6692], ["Al", "2b", 0, 0.5, 0.7294], ["Al", "4d", 0, 0.2954, 0.4994], ["Al", "4d", 0, 0.3395, 0.01]], "relaxed_in": "r²SCAN", "starting_structure": "a calculated one from the Alexandria database"}, "ground_state": {"method": "r²SCAN", "program": "dft", "energy_above_hull_meV_per_atom": 0, "magnetic_order": "ferromagnetic"}, "notes_on_the_results": {"notes": ["By Löwdin's projections, Al3's p orbital along the axis of Vzz holds 0.93 electrons, and the two across it 0.78 each on average; Al4's p orbital along the axis of Vzz holds 0.95 electrons, and the two across it 0.78 each on average; Al5's p orbital along the axis of Vzz holds 0.93 electrons, and the two across it 0.73 each on average. These counts move charge from anions to cations, so they compare only between sites with like neighbours, and to about 0.03 electron. In our tests such counts followed large changes of a gradient, but not always those of about 10%.", "At Sc, Fe1 and Fe2, a coarser mesh of k-points may change the gradient by up to a quarter, or by 0.04 × 10²¹ V/m² where it is small.", "Where the asymmetry is near 1, Vzz's sign and axis say little."]}, "run_times": {"this_property": ["r²SCAN single point with electric field gradients, 2 runs (13 atoms, spin-polarised): 46 s (500 k-points) and 86 s (1,215 k-points) on 16 vCPUs (AMD EPYC).", "r²SCAN single point (13 atoms, 576 k-points, spin-polarised): 55 s on 16 vCPUs (AMD EPYC).", "Together these used 50 vCPU-minutes."]}}